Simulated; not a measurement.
{"formula": "Ca3SiO", "space_group": "Pnma", "property": "point defect", "of": {"defect": "Si vacancy"}, "method": {"name": "HSE06 supercell at one k-point, with the atoms held where r²SCAN left them after a search in PBEsol, and corrected for its size", "program": "VASP 6.6.1, with our DFT code for the band gap and the permittivities, and pydefect 0.10.1 for the correction", "known_error": "Seven anion vacancies' levels were 0.5 eV from measured ones on average."}, "notes": ["Charges from +4 to +2 were calculated, in a supercell of 80 atoms whose images lie 13.3 Å apart. There, at one mean-value k-point, away from Γ, VASP relaxed five defect structures with PBEsol, and then, with r²SCAN, the best at each charge that the defect held. A relaxation stops, often at its first step in the second functional, once it is predicted to gain under 4 meV more in the first or 8 meV in the second, and that gain is counted. One that runs out of steps may have up to 50 meV left. The size correction (after Kumagai and Oba) uses a static permittivity of 28 to 32 by axis, from our DFT code's perturbation theory with r²SCAN. That functional gives this crystal a direct gap of only 0.33 eV, so the permittivity is a rough one, from a coarse k-mesh that avoids the points of high symmetry.", "A shallow level's depth isn't the hybrid's own, since the model takes its mass and permittivity from the study in r²SCAN."], "caution": "Some of these results are doubtful; see the notes after them.", "values": {"host_band_gap_eV": 0.61, "stable_charges": [2, 1, 0], "further_charges_may_be_stable": true, "transition_levels": [{"charges": "+2/+1", "above_valence_band_eV": 0.6, "below_conduction_band_eV": 0.01, "kind": "shallow donor"}, {"charges": "+1/0", "above_valence_band_eV": 0.61, "below_conduction_band_eV": 0.0, "kind": "shallow donor"}]}, "structure": {"cell": {"a": 6.638, "b": 9.396, "c": 6.656}, "sites": [["Ca", "4c", -0.0016, 0.25, 0.035], ["Ca", "8d", 0.2366, 0.5177, 0.2634], ["Si", "4c", 0.0055, 0.25, 0.5009], ["O", "4a", 0, 0, 0]], "relaxed_in": "r²SCAN", "starting_structure": "a measured one from the Crystallography Open Database"}, "ground_state": {"method": "r²SCAN", "program": "our DFT code", "energy_above_hull_meV_per_atom": 0, "magnetic_order": "none"}, "notes_on_the_results": {"notes": ["VASP then ran HSE06 on two of the defect's structures and on the perfect cell, with the atoms held. Those are the states that were stable in r²SCAN or might become so, and the hybrid hasn't tested any other charge. The valence-band top is the perfect cell's highest level, moved by r²SCAN's step from its k-point to the true top, and the gap of 0.6 eV is HSE06's by our DFT code.", "As the Fermi level rises through the gap, the defect's charge goes from +2 to +1, then 0. (+2/+1) is shallow: no supercell had that charge, and a hydrogen-like model with a calculated band mass of 0.18 free-electron masses binds it by roughly 0.011 eV. (+1/0) is shallow: no supercell had that charge, and a hydrogen-like model with a calculated band mass of 0.18 free-electron masses binds it by under 0.01 eV. No negative state was found to be stable in the gap.", "Counting from the valence-band top, the study from r²SCAN's energies, in the same gap, has (+2/+1) shallow, about 0.011 eV from the conduction-band bottom by a hydrogen-like model; (+1/0) shallow, under 0.01 eV from the conduction-band bottom by a hydrogen-like model.", "At a charge of +2, its 12 nearest Ca (at first 3.10 to 3.56 Å away) move about 0.1 Å outwards.", "No run was made at a charge of +1 and 0, so a deeper state there isn't ruled out. No run was made at a negative charge, since the search stops where PBEsol shows no level of the defect's own for more electrons, so such a state isn't ruled out.", "The remaining notes are on the crystal's structure and ground state.", "In r²SCAN, a gap as narrow as this crystal's is often half the real one, or less."]}, "run_times": {"this_property": ["Our DFT code, r²SCAN single point (20 atoms, 24 k-points): 11 s on 4 vCPUs (AMD EPYC).", "Our DFT code, HSE06 single point (20 atoms, 32 k-points): 1.8 min on 16 vCPUs (AMD EPYC).", "Our DFT code, r²SCAN single point with band energies (20 atoms, 54 k-points, bands at 4 k-points): 20 s on 4 vCPUs (AMD EPYC).", "Our DFT code, r²SCAN DFPT permittivity and Born charges with their ground state (20 atoms, 24 k-points): 2.4 min on 16 vCPUs (AMD EPYC).", "Our DFT code, r²SCAN DFPT Γ-point phonons with their ground state (20 atoms, 24 k-points): 23 min on 16 vCPUs (AMD EPYC).", "pydefect, finite-size charge corrections, 9 runs: 2 to 3 s each on 4 vCPUs, summing to 22 s.", "Its runs, timed or not, include those on the perfect crystal, and the semilocal search for the defect's structures."]}}